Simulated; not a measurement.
{"formula": "EuCrPoO6", "space_group": "P-31c", "property": "relaxed structure and formation energy", "method": {"name": "r²SCAN", "program": "our DFT code", "known_error": "On oxides and halides in our tests, it missed measured formation enthalpies by 0.07 eV per atom and volumes by 1% on average."}, "notes": ["DFT took every step of the relaxation. No distortion of lower symmetry was looked for, except any that an order of spins or orbitals brings, so the crystal may be unstable against one.", "The values with spin–orbit coupling rest on a further run, with no atom moved and the spins started along c. All the others leave it out. In our tests on six compounds, our DFT code and VASP differed by 0.01 eV per atom on average in the coupling's effect on the formation energy.", "The hull is built from a list of measured and predicted phases of these elements, in the same method. Most of those were relaxed by a learned potential and then loosely by DFT, which in a few left the potential's cell as it was.", "In our tests the cohesive energies of 22 transition metals missed by 0.4 eV per atom on average, and a compound carries its elements' errors in proportion.", "Without spin–orbit coupling, which lowers free atoms of Tl, Pb, Bi and Po, the cohesive energy is too high.", "The density takes Po's mass number as 209.", "Our list of phases has no other structure of this formula, so none was compared.", "Nearly all the compounds of Po from which the hull is built are copies of like elements' compounds, so a missing competing phase is likelier than usual.", "r²SCAN can make the volume of a compound of divalent Eu 5% too small. It also binds trivalent Eu too weakly, by about 0.6 eV for each Eu atom beyond its usual error, in our test against measurement.", "Polonium has no stable isotope, so this crystal is radioactive.", "Its band edges weren't searched for again with spin–orbit coupling, so its gap with that may be too wide. Its two gaps alone don't show whether spin–orbit coupling has inverted the bands.", "r²SCAN can give a metal moments that are too large, or that the real one lacks, and can choose the wrong order."], "caution": "Some of these results are doubtful; see the notes after them.", "structure": {"cell": {"a": 5.27, "c": 10.056}, "sites": [["Eu", "2b", 0, 0, 0], ["Cr", "2c", "1/3", "2/3", 0.25], ["Po", "2d", "2/3", "1/3", 0.25], ["O", "12i", -0.0196, 0.354, 0.6407]], "relaxed_in": "r²SCAN", "before_relaxation": {"source": "a guess, made by putting other elements into another crystal's structure, with its cell estimated from like compounds, by learned potentials and a fit to DFT's volumes", "space_group": "P-31c", "cell": {"a": 5.376, "c": 9.635}, "sites": [["Eu", "2b", 0, 0, 0], ["Cr", "2c", "1/3", "2/3", 0.25], ["Po", "2d", "2/3", "1/3", 0.25], ["O", "12i", 0.0067, 0.3712, 0.6444]]}}, "values": {"formation_energy_eV_per_atom": -1.931, "energy_above_hull_meV_per_atom": 178, "cohesive_energy_eV_per_atom": 4.7, "band_gap_eV": 0.0, "states_at_fermi_level_per_eV_per_atom": 0.29, "unenhanced_sommerfeld_coefficient_mJ_per_K2_per_mol_of_atoms": 0.68, "density_g_per_cm3": 6.99, "volume_Å3_per_atom": 13.44, "magnetic_order": "antiferromagnetic", "kind_of_order_is_decided_in_this_method": true, "net_moment_μB_per_formula_unit": 0.0, "formation_energy_with_spin_orbit_eV_per_atom": -1.857, "band_gap_with_spin_orbit_eV": 0.05, "dimensions_of_bonding": 3, "is_polar": false, "nearest_neighbours_Å": {"Cr–O": 1.94, "Po–O": 2.08, "Eu–O": 2.38}, "neighbours": {"Eu": "6 O at 2.38 Å [EuO₆ octahedron]", "Cr": "6 O at 1.94 Å [CrO₆ octahedron, angles 85 to 93°]", "Po": "6 O at 2.08 Å [PoO₆ octahedron, angles 78 to 95°]", "O": "1 Cr at 1.94 Å, 1 Po at 2.08 Å (Cr–O–Po 98°) and 1 Eu at 2.38 Å"}, "shortest_distances_of_other_pairs_Å": {"Cr–Po": 3.04, "Eu–Cr": 3.95, "Eu–Po": 3.95}, "lowest_mixture_of_other_formulas": [{"formula": "EuCrO4", "space_group": "I4_1/amd", "share_of_atoms": 0.667, "formation_energy_eV_per_atom": -2.618, "structure_is_from": "the Materials Project"}, {"formula": "PoO2", "space_group": "Pbca", "share_of_atoms": 0.333, "formation_energy_eV_per_atom": -1.09, "structure_is_by_analogy": true}], "energy_above_that_mixture_meV_per_atom": 178}, "notes_on_the_results": {"notes": ["The states at the Fermi level are averaged over about 0.1 eV. Its bands overlap so little that this average may be what gives it most of them, so they and the Sommerfeld coefficient are only rough.", "Through its 6 O, Eu shares corners with 6 Cr and 6 Po. Through its 6 O, Cr shares edges with 3 Po, and corners with 6 Eu. Through its 6 O, Po shares edges with 3 Cr, and corners with 6 Eu.", "The formation energy is relative to distorted bcc Eu (antiferromagnetic in r²SCAN), antiferromagnetic bcc Cr, simple cubic Po and O₂ molecules.", "The PoO₂ in the mixture lies 73 meV per atom below a measured form, which is in space group Fm-3m (COD 1534201).", "The relaxed crystal is itself among the listed phases, one built by analogy with a form of EuCrTeO₆.", "Its Eu has a moment of about 6 μB, which marks it as trivalent, or nearly so. The real trivalent ion has no moment in its ground state, since its orbital moment, which is left out here, cancels its spin. r²SCAN also puts its one empty majority-spin 4f level at or just above the Fermi level, which closes any real gap or makes it far too narrow.", "In its magnetic order, a distortion strains the crystal by up to 0.5% and shifts atoms by up to 0.03 Å, which is averaged out in the structure that is given. Before that averaging, Cr has 6 O (2 at 1.93, 2 at 1.95 and 2 at 1.96 Å).", "Any gap is under 0.05 eV, as the valence and conduction bands touch or nearly do. r²SCAN puts europium's filled 4f states too high, which often closes a gap. In that functional the crystal's electrons nearly fill whole bands, so the real one may well be a semiconductor."]}, "run_times": {"relaxation_and_ground_state": ["Our DFT code, r²SCAN single point, 8 runs (18 atoms, spin-polarised): from 34 s (108 k-points, light settings) to 9.7 min (75 k-points, light settings) on 4 vCPUs, summing to 21 min.", "Our DFT code, r²SCAN single point, 14 runs (spin-polarised): from 32 s (18 atoms, 75 k-points, light settings) to 24 min (36 atoms, 180 k-points) on 16 vCPUs, summing to 79 min.", "Our DFT code, r²SCAN single point (36 atoms, 54 k-points, spin-polarised, light settings): 12 min on 32 vCPUs (Intel Xeon).", "Our DFT code, r²SCAN relaxation, 5 runs (spin-polarised): from 2.0 min (18 atoms, 196 k-points, 2 steps) to 22 min (18 atoms, 160 k-points, 19 steps) on 16 vCPUs (Intel Xeon), summing to 54 min.", "Our DFT code, r²SCAN relaxation (36 atoms, 90 k-points, spin-polarised, 10 steps): 24 min on 32 vCPUs (Intel Xeon).", "Our DFT code, r²SCAN single point with band energies, 2 runs (36 atoms, 180 k-points, spin-polarised): 3.0 min (bands at 34 k-points) and 13 min (bands at 176 k-points) on 16 vCPUs.", "Our DFT code, r²SCAN single point with density of states (36 atoms, 54 k-points, 432-point k-mesh for the density of states, spin-polarised): 4.3 min on 16 vCPUs (Intel Xeon).", "Our DFT code, r²SCAN+SOC single point with density of states (36 atoms, 54 k-points, 432-point k-mesh for the density of states): 1.7 h on 16 vCPUs (Intel Xeon).", "Our DFT code, r²SCAN+SOC single point with band energies (36 atoms, 54 k-points, bands at 14 k-points): 66 min on 16 vCPUs (Intel Xeon).", "Together these used 106 vCPU-hours."]}}